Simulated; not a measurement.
{"series": "Fluorite oxides with 2 Ca on cation sites and 2 W on cation sites, in a cell of 32 formula units, stress-free", "what_changes": "the host", "about": "These values are gathered from the members' own records, and the series may have further members that aren't given here. A pair of members is compared in the methods that have both. The methods disagree on it if two put it in opposite orders, each by more than any stated margin, and it's otherwise too close to tell if one is within that margin. Signs are counted likewise. A percentage is null where the mean size is within the margin. Agreement between methods doesn't show that they're right.", "quantities": [{"quantity": "the monoclinic (P2₁/c) phase's energy over the polar phase's, in meV per formula unit", "methods_and_checks": ["DFT, from structures that the learned potential PET-MAD proposed. Each semilocal functional has its own relaxations, and any other method is a single point on those of r²SCAN+rVV10. The nearest checks against measurements follow, for r²SCAN+rVV10. The tetragonal phase's energy over the monoclinic's at 0 K, against the heats of that change in hot HfO2 and ZrO2: 28% too high on 2 values (mark 30%); the change is 98% off. This missed our marks. Whether the dopants with which one lab found a high remanent polarisation (Y, La, Sr, Ba, Nd, Sm and Er) favour polar over monoclinic HfO2, at 6.25%, more than those with a low one (Al, Ga, In, Mg, Co and Ni): 42 of 42 pairs go the right way. This met our marks. The order within either group wasn't tested. Which way HfO2's phases move with more Y, Sr, Ba, Mg or Ce, against experiment: 5 of 6 go the right way. This met our marks. The wrong one is Mg's."], "members": [{"member": "Hf0.5Zr0.5O2", "r²SCAN+rVV10": -27.4, "r²SCAN": -43.1, "PBEsol": -45.1, "LDA": -33.5, "HSE06": -52.4}, {"member": "HfO2", "r²SCAN+rVV10": -32.3, "r²SCAN": -48.4, "PBEsol": -49.0, "LDA": -38.3, "HSE06": -55.8}, {"member": "ZrO2", "r²SCAN+rVV10": -23.6, "r²SCAN": -38.3, "PBEsol": -41.9, "LDA": -29.6, "HSE06": -48.5}], "agreement": {"margin": 2.0, "all methods": {"on_each_member's_sign": {"agree": 3, "disagree": 0}, "on_each_pair's_order": {"agree": 3, "disagree": 0}}, "r²SCAN against r²SCAN+rVV10": {"on_each_member's_sign": {"agree": 3, "disagree": 0}, "on_each_pair's_order": {"agree": 3, "disagree": 0}, "mean_difference": -15.5, "mean_absolute_difference_as_percent_of_the_mean_size": 55.8, "mean_absolute_difference_in_changes_between_members_as_percent_of_their_mean_size": 16.1}, "PBEsol against r²SCAN+rVV10": {"on_each_member's_sign": {"agree": 3, "disagree": 0}, "on_each_pair's_order": {"agree": 3, "disagree": 0}, "mean_difference": -17.6, "mean_absolute_difference_as_percent_of_the_mean_size": 63.3, "mean_absolute_difference_in_changes_between_members_as_percent_of_their_mean_size": 18.4}, "LDA against r²SCAN+rVV10": {"on_each_member's_sign": {"agree": 3, "disagree": 0}, "on_each_pair's_order": {"agree": 3, "disagree": 0}, "mean_difference": -6.03, "mean_absolute_difference_as_percent_of_the_mean_size": 21.7, "mean_absolute_difference_in_changes_between_members_as_percent_of_their_mean_size": 1.1}, "HSE06 against r²SCAN+rVV10": {"on_each_member's_sign": {"agree": 3, "disagree": 0}, "on_each_pair's_order": {"agree": 3, "disagree": 0}, "mean_difference": -24.5, "mean_absolute_difference_as_percent_of_the_mean_size": 88.1, "mean_absolute_difference_in_changes_between_members_as_percent_of_their_mean_size": 17.2}}}, {"quantity": "the tetragonal (P4₂/nmc) phase's energy over the polar phase's, in meV per formula unit", "methods_and_checks": ["DFT, from structures that the learned potential PET-MAD proposed. Each semilocal functional has its own relaxations, and any other method is a single point on those of r²SCAN+rVV10. The nearest checks against measurements follow, for r²SCAN+rVV10. The tetragonal phase's energy over the monoclinic's at 0 K, against the heats of that change in hot HfO2 and ZrO2: 28% too high on 2 values (mark 30%); the change is 98% off. This missed our marks. Whether the dopants with which one lab found a high remanent polarisation (Y, La, Sr, Ba, Nd, Sm and Er) favour polar over monoclinic HfO2, at 6.25%, more than those with a low one (Al, Ga, In, Mg, Co and Ni): 42 of 42 pairs go the right way. This met our marks. The order within either group wasn't tested. Which way HfO2's phases move with more Y, Sr, Ba, Mg or Ce, against experiment: 5 of 6 go the right way. This met our marks. The wrong one is Mg's."], "members": [{"member": "Hf0.5Zr0.5O2", "note": "Its own record lists a doubt. The cell that is listed as tetragonal is so only on average. It has distorted with the cell's own period, and only 57% of the Hf and Zr that could have eight bonds keep them. An undistorted tetragonal phase would lie higher.", "r²SCAN+rVV10": 7.6, "r²SCAN": 4.6, "PBEsol": 10.1, "LDA": 6.5, "HSE06": 0.5}, {"member": "HfO2", "note": "Its own record lists a doubt. The cell that is listed as tetragonal is so only on average. It has distorted with the cell's own period, and only 57% of the Hf and Zr that could have eight bonds keep them. An undistorted tetragonal phase would lie higher.", "r²SCAN+rVV10": 23.5, "r²SCAN": 17.4, "PBEsol": 23.7, "LDA": 19.9, "HSE06": 10.7}, {"member": "ZrO2", "r²SCAN+rVV10": -7.6, "r²SCAN": -8.6, "PBEsol": -3.0, "LDA": -11.9, "HSE06": -8.9}], "agreement": {"margin": 2.0, "all methods": {"on_each_member's_sign": {"agree": 2, "disagree": 0, "too_close_to_tell": 1}, "on_each_pair's_order": {"agree": 3, "disagree": 0}}, "r²SCAN against r²SCAN+rVV10": {"on_each_member's_sign": {"agree": 3, "disagree": 0}, "on_each_pair's_order": {"agree": 3, "disagree": 0}, "mean_difference": -3.37, "mean_absolute_difference_as_percent_of_the_mean_size": 26.1, "mean_absolute_difference_in_changes_between_members_as_percent_of_their_mean_size": 16.4}, "PBEsol against r²SCAN+rVV10": {"on_each_member's_sign": {"agree": 3, "disagree": 0}, "on_each_pair's_order": {"agree": 3, "disagree": 0}, "mean_difference": 2.43, "mean_absolute_difference_as_percent_of_the_mean_size": 18.9, "mean_absolute_difference_in_changes_between_members_as_percent_of_their_mean_size": 14.1}, "LDA against r²SCAN+rVV10": {"on_each_member's_sign": {"agree": 3, "disagree": 0}, "on_each_pair's_order": {"agree": 3, "disagree": 0}, "mean_difference": -3.0, "mean_absolute_difference_as_percent_of_the_mean_size": 23.3, "mean_absolute_difference_in_changes_between_members_as_percent_of_their_mean_size": 10.3}, "HSE06 against r²SCAN+rVV10": {"on_each_member's_sign": {"agree": 2, "disagree": 0, "too_close_to_tell": 1}, "on_each_pair's_order": {"agree": 3, "disagree": 0}, "mean_difference": -7.07, "mean_absolute_difference_as_percent_of_the_mean_size": 54.8, "mean_absolute_difference_in_changes_between_members_as_percent_of_their_mean_size": 37.0}}}, {"quantity": "the polar phase's gap, in eV", "methods_and_checks": ["DFT, from structures that the learned potential PET-MAD proposed. Each semilocal functional has its own relaxations, and any other method is a single point on those of r²SCAN+rVV10. The gap counts a defect's level. The nearest checks against measurements follow. The HSE06 gap, against a film of Hf0.5Zr0.5O2: 6% too high on 1 value (mark 10%). This met our marks."], "members": [{"member": "Hf0.5Zr0.5O2", "r²SCAN+rVV10": 2.94, "r²SCAN": 2.97, "PBEsol": 2.58, "LDA": 2.54, "HSE06": 3.99}, {"member": "HfO2", "r²SCAN+rVV10": 2.88, "r²SCAN": 2.92, "PBEsol": 2.53, "LDA": 2.5, "HSE06": 3.94}, {"member": "ZrO2", "r²SCAN+rVV10": 2.98, "r²SCAN": 3.02, "PBEsol": 2.61, "LDA": 2.58, "HSE06": 4.03}], "agreement": {"margin": 0.03, "all methods": {"on_each_member's_sign": {"agree": 3, "disagree": 0}, "on_each_pair's_order": {"agree": 2, "disagree": 0, "too_close_to_tell": 1}}, "r²SCAN against r²SCAN+rVV10": {"on_each_member's_sign": {"agree": 3, "disagree": 0}, "on_each_pair's_order": {"agree": 3, "disagree": 0}, "mean_difference": 0.0367, "mean_absolute_difference_as_percent_of_the_mean_size": 1.3, "mean_absolute_difference_in_changes_between_members_as_percent_of_their_mean_size": 10.0}, "PBEsol against r²SCAN+rVV10": {"on_each_member's_sign": {"agree": 3, "disagree": 0}, "on_each_pair's_order": {"agree": 2, "disagree": 0, "too_close_to_tell": 1}, "mean_difference": -0.36, "mean_absolute_difference_as_percent_of_the_mean_size": 12.3, "mean_absolute_difference_in_changes_between_members_as_percent_of_their_mean_size": 20.0}, "LDA against r²SCAN+rVV10": {"on_each_member's_sign": {"agree": 3, "disagree": 0}, "on_each_pair's_order": {"agree": 3, "disagree": 0}, "mean_difference": -0.393, "mean_absolute_difference_as_percent_of_the_mean_size": 13.4, "mean_absolute_difference_in_changes_between_members_as_percent_of_their_mean_size": 20.0}, "HSE06 against r²SCAN+rVV10": {"on_each_member's_sign": {"agree": 3, "disagree": 0}, "on_each_pair's_order": {"agree": 3, "disagree": 0}, "mean_difference": 1.05, "mean_absolute_difference_as_percent_of_the_mean_size": 35.9, "mean_absolute_difference_in_changes_between_members_as_percent_of_their_mean_size": 10.0}}}, {"quantity": "the barrier to uniform reversal by the tetragonal structure, in meV per formula unit", "methods_and_checks": ["DFT, from structures that the learned potential PET-MAD proposed. Each semilocal functional has its own relaxations, and any other method is a single point on those of r²SCAN+rVV10. A barrier is its top over the starting state, so it leaves out the larger climb from any lower structure on the way. Barriers have no measured values. The nearest checks against measurements follow, for r²SCAN+rVV10. The steepest slope of a uniform reversal's energy against its polarisation, on the route where it's least, against the coercive fields along c of (111) HfO2 films with Ce, Y or Zr: 7.7 times as large on 5 values (mark 50%). This missed our marks. Films switch by nuclei and moving walls."], "members": [{"member": "Hf0.5Zr0.5O2", "r²SCAN+rVV10": 35.1, "r²SCAN": 30.3, "PBEsol": 35.3, "LDA": 37.1, "HSE06": 28.3}, {"member": "HfO2", "r²SCAN+rVV10": 48.8, "r²SCAN": 45.1, "PBEsol": 46.5, "LDA": 49.1, "HSE06": 40.1}, {"member": "ZrO2", "r²SCAN+rVV10": 22.1, "r²SCAN": 17.2, "PBEsol": 23.6, "LDA": 24.2, "HSE06": 17.0}], "agreement": {"margin": 2.0, "all methods": {"on_each_member's_sign": {"agree": 3, "disagree": 0}, "on_each_pair's_order": {"agree": 3, "disagree": 0}}, "r²SCAN against r²SCAN+rVV10": {"on_each_member's_sign": {"agree": 3, "disagree": 0}, "on_each_pair's_order": {"agree": 3, "disagree": 0}, "mean_difference": -4.47, "mean_absolute_difference_as_percent_of_the_mean_size": 12.6, "mean_absolute_difference_in_changes_between_members_as_percent_of_their_mean_size": 4.5}, "PBEsol against r²SCAN+rVV10": {"on_each_member's_sign": {"agree": 3, "disagree": 0}, "on_each_pair's_order": {"agree": 3, "disagree": 0}, "mean_difference": -0.2, "mean_absolute_difference_as_percent_of_the_mean_size": 3.8, "mean_absolute_difference_in_changes_between_members_as_percent_of_their_mean_size": 14.2}, "LDA against r²SCAN+rVV10": {"on_each_member's_sign": {"agree": 3, "disagree": 0}, "on_each_pair's_order": {"agree": 3, "disagree": 0}, "mean_difference": 1.47, "mean_absolute_difference_as_percent_of_the_mean_size": 4.2, "mean_absolute_difference_in_changes_between_members_as_percent_of_their_mean_size": 6.7}, "HSE06 against r²SCAN+rVV10": {"on_each_member's_sign": {"agree": 3, "disagree": 0}, "on_each_pair's_order": {"agree": 3, "disagree": 0}, "mean_difference": -6.87, "mean_absolute_difference_as_percent_of_the_mean_size": 19.4, "mean_absolute_difference_in_changes_between_members_as_percent_of_their_mean_size": 13.5}}}, {"quantity": "the barrier to uniform reversal across the cation planes, in meV per formula unit", "methods_and_checks": ["DFT, from structures that the learned potential PET-MAD proposed. Each semilocal functional has its own relaxations, and any other method is a single point on those of r²SCAN+rVV10. A barrier is its top over the starting state, so it leaves out the larger climb from any lower structure on the way. Barriers have no measured values. The nearest checks against measurements follow, for r²SCAN+rVV10. The steepest slope of a uniform reversal's energy against its polarisation, on the route where it's least, against the coercive fields along c of (111) HfO2 films with Ce, Y or Zr: 7.7 times as large on 5 values (mark 50%). This missed our marks. Films switch by nuclei and moving walls."], "members": [{"member": "Hf0.5Zr0.5O2", "r²SCAN+rVV10": 135.2, "r²SCAN": 146.9, "PBEsol": 137.5, "LDA": 135.1, "HSE06": 164.2}, {"member": "HfO2", "r²SCAN+rVV10": 150.9, "r²SCAN": 162.9, "PBEsol": 152.5, "LDA": 150.2, "HSE06": 178.6}, {"member": "ZrO2", "r²SCAN+rVV10": 118.5, "r²SCAN": 130.1, "PBEsol": 123.4, "LDA": 121.2, "HSE06": 149.9}], "agreement": {"margin": 2.0, "all methods": {"on_each_member's_sign": {"agree": 3, "disagree": 0}, "on_each_pair's_order": {"agree": 3, "disagree": 0}}, "r²SCAN against r²SCAN+rVV10": {"on_each_member's_sign": {"agree": 3, "disagree": 0}, "on_each_pair's_order": {"agree": 3, "disagree": 0}, "mean_difference": 11.8, "mean_absolute_difference_as_percent_of_the_mean_size": 8.7, "mean_absolute_difference_in_changes_between_members_as_percent_of_their_mean_size": 1.2}, "PBEsol against r²SCAN+rVV10": {"on_each_member's_sign": {"agree": 3, "disagree": 0}, "on_each_pair's_order": {"agree": 3, "disagree": 0}, "mean_difference": 2.93, "mean_absolute_difference_as_percent_of_the_mean_size": 2.2, "mean_absolute_difference_in_changes_between_members_as_percent_of_their_mean_size": 10.2}, "LDA against r²SCAN+rVV10": {"on_each_member's_sign": {"agree": 3, "disagree": 0}, "on_each_pair's_order": {"agree": 3, "disagree": 0}, "mean_difference": 0.633, "mean_absolute_difference_as_percent_of_the_mean_size": 0.9, "mean_absolute_difference_in_changes_between_members_as_percent_of_their_mean_size": 10.5}, "HSE06 against r²SCAN+rVV10": {"on_each_member's_sign": {"agree": 3, "disagree": 0}, "on_each_pair's_order": {"agree": 3, "disagree": 0}, "mean_difference": 29.4, "mean_absolute_difference_as_percent_of_the_mean_size": 21.8, "mean_absolute_difference_in_changes_between_members_as_percent_of_their_mean_size": 11.4}}}, {"quantity": "the barrier on the lowest free path found, in meV per formula unit", "methods_and_checks": ["DFT, from structures that the learned potential PET-MAD proposed. Each semilocal functional has its own relaxations, and any other method is a single point on those of r²SCAN+rVV10. A barrier is its top over the starting state, so it leaves out the larger climb from any lower structure on the way. On a free path the rows of atoms needn't reverse in step, so its barrier depends on the cell's size. The main method is r²SCAN+rVV10. The other methods have only the saddle that is highest in the main one. Barriers have no measured values. The nearest checks against measurements follow, for r²SCAN+rVV10. The steepest slope of a uniform reversal's energy against its polarisation, on the route where it's least, against the coercive fields along c of (111) HfO2 films with Ce, Y or Zr: 7.7 times as large on 5 values (mark 50%). This missed our marks. Films switch by nuclei and moving walls."], "members": [{"member": "Hf0.5Zr0.5O2", "note": "Its own record lists a doubt. On the free path HSE06 has only a point at the r²SCAN+rVV10 top, and is much lower there. Its own top may lie elsewhere on that path and be higher.", "r²SCAN+rVV10": 24.4, "r²SCAN": 18.3, "PBEsol": 25.8, "LDA": 28.5, "HSE06": 14.4}, {"member": "HfO2", "note": "Its own record lists a doubt. In r²SCAN no saddle was found near the free path's top, so it has no value there.", "r²SCAN+rVV10": 36.5, "PBEsol": 35.1, "LDA": 37.1, "HSE06": 26.2}, {"member": "ZrO2", "note": "Its own record lists a doubt. On the free path HSE06 has only a point at the r²SCAN+rVV10 top, and is much lower there. Its own top may lie elsewhere on that path and be higher.", "r²SCAN+rVV10": 14.0, "r²SCAN": 7.7, "PBEsol": 16.1, "LDA": 16.9, "HSE06": 5.7}], "agreement": {"margin": 2.0, "all methods": {"on_each_member's_sign": {"agree": 3, "disagree": 0}, "on_each_pair's_order": {"agree": 3, "disagree": 0}}, "PBEsol against r²SCAN+rVV10": {"on_each_member's_sign": {"agree": 3, "disagree": 0}, "on_each_pair's_order": {"agree": 3, "disagree": 0}, "mean_difference": 0.7, "mean_absolute_difference_as_percent_of_the_mean_size": 6.5, "mean_absolute_difference_in_changes_between_members_as_percent_of_their_mean_size": 15.6}, "LDA against r²SCAN+rVV10": {"on_each_member's_sign": {"agree": 3, "disagree": 0}, "on_each_pair's_order": {"agree": 3, "disagree": 0}, "mean_difference": 2.53, "mean_absolute_difference_as_percent_of_the_mean_size": 10.1, "mean_absolute_difference_in_changes_between_members_as_percent_of_their_mean_size": 15.6}, "HSE06 against r²SCAN+rVV10": {"on_each_member's_sign": {"agree": 3, "disagree": 0}, "on_each_pair's_order": {"agree": 3, "disagree": 0}, "mean_difference": -9.53, "mean_absolute_difference_as_percent_of_the_mean_size": 38.2, "mean_absolute_difference_in_changes_between_members_as_percent_of_their_mean_size": 8.9}, "r²SCAN against r²SCAN+rVV10": {"on_each_member's_sign": {"agree": 2, "disagree": 0}, "on_each_pair's_order": {"agree": 1, "disagree": 0}, "mean_difference": -6.2, "mean_absolute_difference_as_percent_of_the_mean_size": 32.3, "mean_absolute_difference_in_changes_between_members_as_percent_of_their_mean_size": 1.9}}}, {"quantity": "the polarisation that reverses by the tetragonal structure, in μC/cm²", "methods_and_checks": ["DFT, from structures that the learned potential PET-MAD proposed. Each semilocal functional has its own relaxations, and any other method is a single point on those of r²SCAN+rVV10. The nearest checks against measurements follow, for r²SCAN+rVV10. The polarisation by the tetragonal route, against spontaneous ones inferred from Y-doped HfO2 films: 12% off on 3 values (mark 20%). This met our marks. That polarisation, against √3 times the remanent one of (111) HfO2 films with Ce, Y or Zr: 2.1 times as large on 5 values (mark 20%); the changes are 46% off; 2 of 2 go the right way. This missed our marks. A remanent value counts only the part of a film that is polar and switches."], "members": [{"member": "Hf0.5Zr0.5O2", "r²SCAN+rVV10": 52.7, "r²SCAN": 50.2, "PBEsol": 53.2, "LDA": 55.7}, {"member": "HfO2", "r²SCAN+rVV10": 53.3, "r²SCAN": 50.9, "PBEsol": 53.5, "LDA": 56.2}, {"member": "ZrO2", "r²SCAN+rVV10": 52.5, "r²SCAN": 49.7, "PBEsol": 53.1, "LDA": 55.6}], "agreement": {"margin": 0.3, "all methods": {"on_each_member's_sign": {"agree": 3, "disagree": 0}, "on_each_pair's_order": {"agree": 1, "disagree": 0, "too_close_to_tell": 2}}, "r²SCAN against r²SCAN+rVV10": {"on_each_member's_sign": {"agree": 3, "disagree": 0}, "on_each_pair's_order": {"agree": 2, "disagree": 0, "too_close_to_tell": 1}, "mean_difference": -2.57, "mean_absolute_difference_as_percent_of_the_mean_size": 4.9, "mean_absolute_difference_in_changes_between_members_as_percent_of_their_mean_size": 50.0}, "PBEsol against r²SCAN+rVV10": {"on_each_member's_sign": {"agree": 3, "disagree": 0}, "on_each_pair's_order": {"agree": 1, "disagree": 0, "too_close_to_tell": 2}, "mean_difference": 0.433, "mean_absolute_difference_as_percent_of_the_mean_size": 0.8, "mean_absolute_difference_in_changes_between_members_as_percent_of_their_mean_size": 50.0}, "LDA against r²SCAN+rVV10": {"on_each_member's_sign": {"agree": 3, "disagree": 0}, "on_each_pair's_order": {"agree": 2, "disagree": 0, "too_close_to_tell": 1}, "mean_difference": 3.0, "mean_absolute_difference_as_percent_of_the_mean_size": 5.7, "mean_absolute_difference_in_changes_between_members_as_percent_of_their_mean_size": 25.0}}}, {"quantity": "the polarisation that reverses across the cation planes, in μC/cm²", "methods_and_checks": ["DFT, from structures that the learned potential PET-MAD proposed. Each semilocal functional has its own relaxations, and any other method is a single point on those of r²SCAN+rVV10. The nearest checks against measurements follow, for r²SCAN+rVV10. The polarisation by the tetragonal route, against spontaneous ones inferred from Y-doped HfO2 films: 12% off on 3 values (mark 20%). This met our marks. That polarisation, against √3 times the remanent one of (111) HfO2 films with Ce, Y or Zr: 2.1 times as large on 5 values (mark 20%); the changes are 46% off; 2 of 2 go the right way. This missed our marks. A remanent value counts only the part of a film that is polar and switches."], "members": [{"member": "Hf0.5Zr0.5O2", "r²SCAN+rVV10": 67.6, "r²SCAN": 69.3, "PBEsol": 67.5, "LDA": 67.1}, {"member": "HfO2", "r²SCAN+rVV10": 68.1, "r²SCAN": 69.7, "PBEsol": 68.1, "LDA": 67.6}, {"member": "ZrO2", "r²SCAN+rVV10": 67.2, "r²SCAN": 69.2, "PBEsol": 67.1, "LDA": 66.7}], "agreement": {"margin": 0.3, "all methods": {"on_each_member's_sign": {"agree": 3, "disagree": 0}, "on_each_pair's_order": {"agree": 2, "disagree": 0, "too_close_to_tell": 1}}, "r²SCAN against r²SCAN+rVV10": {"on_each_member's_sign": {"agree": 3, "disagree": 0}, "on_each_pair's_order": {"agree": 2, "disagree": 0, "too_close_to_tell": 1}, "mean_difference": 1.77, "mean_absolute_difference_as_percent_of_the_mean_size": 2.6, "mean_absolute_difference_in_changes_between_members_as_percent_of_their_mean_size": 44.4}, "PBEsol against r²SCAN+rVV10": {"on_each_member's_sign": {"agree": 3, "disagree": 0}, "on_each_pair's_order": {"agree": 3, "disagree": 0}, "mean_difference": -0.0667, "mean_absolute_difference_as_percent_of_the_mean_size": 0.1, "mean_absolute_difference_in_changes_between_members_as_percent_of_their_mean_size": 11.1}, "LDA against r²SCAN+rVV10": {"on_each_member's_sign": {"agree": 3, "disagree": 0}, "on_each_pair's_order": {"agree": 3, "disagree": 0}, "mean_difference": -0.5, "mean_absolute_difference_as_percent_of_the_mean_size": 0.7, "mean_absolute_difference_in_changes_between_members_as_percent_of_their_mean_size": 0.0}}}]}